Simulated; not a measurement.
{"formula": "BaSnS3", "space_group": "Pnma", "property": "point defect", "of": {"defect": "S on Sn's site"}, "method": {"name": "r²SCAN+rVV10 supercell at one k-point, searched from several starting structures in PBEsol, corrected for its size, and set against HSE06's band edges", "program": "VASP 6.6.1, with our DFT code for the band edges and the permittivity, and pydefect 0.10.1 for the correction"}, "notes": ["Charges from +2 to 0 were calculated, in a supercell of 80 atoms whose images lie 11.6 Å apart. There, at one mean-value k-point, away from Γ, VASP relaxed ten defect structures with PBEsol, and then, with r²SCAN+rVV10, the best at each charge that the defect held. A relaxation stops, often at its first step in the second functional, once it is predicted to gain under 4 meV more in the first or 8 meV in the second, and that gain is counted. One that runs out of steps may have up to 50 meV left. The size correction (after Kumagai and Oba) uses a static permittivity of 12 to 20 by axis.", "Only the nearest neighbours are listed, so longer bonds may be left out.", "The remaining notes are on the crystal's structure and ground state.", "The gap in r²SCAN+rVV10 is typically 20 to 30% too narrow, by our tests."], "caution": "Some of these results are doubtful; see the notes after them.", "values": {"host_band_gap_eV": 1.69, "stable_charges": [0], "further_charges_may_be_stable": true, "transition_levels": [], "formation_energy_with_fermi_level_at_valence_band_top_eV": {"0": 1.49}, "formation_energy_with_fermi_level_in_mid_gap_eV": 1.49, "growth_for_these_energies": {"favours_the_defect": "most", "chemical_potentials_from_elements_at_0_K_eV": {"S": 0.0, "Sn": -1.58}, "in_equilibrium_with": ["elemental S", "solid BaS₃ from the Materials Project"]}, "opposite_growth": {"chemical_potentials_from_elements_at_0_K_eV": {"S": -0.71, "Sn": -0.36}, "in_equilibrium_with": ["solid Ba₂SnS₄ from the Materials Project", "solid BaSn₂S₃ from the Materials Project"], "adds_to_formation_energy_eV": 1.93}}, "structure": {"cell": {"a": 8.533, "b": 3.933, "c": 14.56}, "sites": [["Ba", "4c", 0.0775, 0.25, 0.174], ["Sn", "4c", 0.3322, 0.25, 0.9427], ["S", "4c", 0.21, 0.25, 0.7903], ["S", "4c", 0.3387, 0.25, 0.5025], ["S", "4c", 0.4719, 0.25, 0.1011]], "relaxed_in": "r²SCAN+rVV10", "starting_structure": "a calculated one from the Materials Project"}, "ground_state": {"method": "r²SCAN+rVV10", "program": "our DFT code", "energy_above_hull_meV_per_atom": 0, "magnetic_order": "none"}, "notes_on_the_results": {"notes": ["Aligned by the mean electrostatic potential, HSE06's valence-band top lies 0.37 eV below r²SCAN+rVV10's, and its conduction-band bottom 0.16 eV above r²SCAN+rVV10's, whose gap is 1.16 eV with the supercell's settings. These values leave out spin–orbit coupling, which hardly changes the ground state's gap. Unless it is said below, a deep level stays put while those edges move, so its depth changes by that edge's shift.", "The defect is neutral at every Fermi level, with no level in the gap.", "At a charge of 0, it has 3 S at 2.10 to 2.18 Å, where Sn had 6 S at 2.45 to 2.66 Å (of which 3 S are now 2.90 to 3.07 Å away), and lies 0.3 Å off the site.", "No run was made at a negative charge, since the search stops where PBEsol shows no level of the defect's own for more electrons, so such a state isn't ruled out."], "on_the_method": {"known_error": "This sort of defect wasn't checked systematically, but donors' levels deeper than 0.1 eV were 0.4 eV from measured ones on average, and anion vacancies' 0.6 eV; formation energies were 0.5 eV off for Schottky and Frenkel pairs, nearly all in halides, and a like calculation of neutral oxygen vacancies was 0.8 eV off."}}, "run_times": {"this_property": ["Our DFT code, r²SCAN single point, 2 runs (20 atoms): 16 s (20 k-points) and 21 s (84 k-points) on 4 vCPUs (AMD EPYC).", "Our DFT code, r²SCAN single point with band energies, 2 runs (20 atoms, 20 k-points): 7 s (bands at 25 k-points) and 12 s (bands at 46 k-points) on 16 vCPUs (AMD EPYC).", "Our DFT code, r²SCAN single point with band energies (20 atoms, 20 k-points, bands at 7 k-points): 9 s on 4 vCPUs (AMD EPYC).", "Our DFT code, HSE06 single point with band energies (20 atoms, 32 k-points, bands at 4 k-points): 2.7 min on 32 vCPUs (AMD EPYC).", "Our DFT code, r²SCAN single point with band energies (20 atoms, 42 k-points, bands at 4 k-points): 19 s on 4 vCPUs (AMD EPYC).", "Our DFT code, r²SCAN DFPT Γ-point phonons, permittivity and Born charges with their ground state (20 atoms, 48 k-points, further k-points of its own for the field's response): 87 s on 16 vCPUs (AMD EPYC).", "pydefect, finite-size charge corrections, 5 runs: 2 to 3 s each on 4 vCPUs (AMD EPYC), summing to 12 s.", "Its runs, timed or not, include those on the perfect crystal, and any on an element, but not those behind its hull of competing phases."]}}